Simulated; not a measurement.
{"defect": "Si in place of C (an antisite)", "place": "0.4 Å into the 4H-SiC from interface 2, the C face, (000-1), of 4H-SiC under nitrided SiO₂", "stack": "nitrided SiO₂ on the polar faces of 4H-SiC", "series": ["Si on the C site of 4H-SiC in a stack of nitrided SiO₂ on the polar faces of 4H-SiC, by its depth at interface 2, the C face, (000-1), of 4H-SiC under nitrided SiO₂"], "model": "The clean cell has 283 atoms and is 11.1 × 11.1 Å in the plane. It repeats 15 Å of 4H-SiC and 12 Å of amorphous SiO₂, with no vacuum. In the plane the 4H-SiC has r²SCAN's lattice constant (a = 3.078 Å). The film is one small, fully bonded network of about 2.3 g/cm³, which stands in for the glass. It has five N atoms near interface 1, but its band edges and permittivity are taken as the pure oxide's. Interface 1 has six Si–O and five Si–N bonds to the film, with one C adatom on three Si. Interface 2 has three C–Si and three C–O bonds to the film, with eight threefold N atoms in place of C. The cell is one of 48 networks that were annealed by switching bonds under a model of springs, with three H atoms on chosen sorts of site. The learned potential PET-MAD relaxed the lowest, and r²SCAN chose among eight for a low energy, a clean gap, a small field in the channel and a usual density. The cell was aged until 47 anneals and pushes with PET-MAD proposed nothing that r²SCAN put 0.01 eV lower. r²SCAN then relaxed its atoms and its period. A real interface has many local structures, and this is only one.", "method": "Plane-wave PAW DFT in our DFT code, with waves that fade out about a cutoff of 510 eV and end at 561, the one k-point (¼, ¼, ¼) and 0.01 eV of Gaussian smearing. The meta-GGA r²SCAN and the screened hybrid HSE06 each relaxed all the atoms, at a fixed lattice. The learned potential PET-MAD, which knows no charge, relaxed 54 starts near this site and proposed 15 forms. Rough neutral single points, and then the relaxed states' orbitals, suggested which charges could be stable with the Fermi level between about -1.6 and 4.7 eV on HSE06's scale below. No charge past ±4 was tried, nor past ±2 in a cell that differs from the clean one only by an O atom or an added H. r²SCAN relaxed the likeliest forms, and some that were built by rule, with the charge +4, +3, +2, +1, 0, −1, −2, −3 or −4. In each charge that it held, it also relaxed any new form among the lowest two that another learned potential found from those forms and 32 or more distortions. That search had two rounds, whose starts and forms are counted together, repeats included. The second had more and other distortions, and handed up to twice as many forms to r²SCAN. HSE06 relaxed the lowest of them and further starts, with the charge +2, +1, 0, −1 or −2. Each charge's lowest state was then solved again, in every functional, with a free spin and a search for lower electronic states. A charge counts only if it stays at the defect. Its periodic images are removed by this study's own solution of Komsa and Pasquarello's model, with a Gaussian charge and a fitted dipole between layers of calculated permittivity, lined up at the far atoms. As a check, HSE06 relaxed each state again in a cell of twice the area, without that search. A layer's band edges are calculated apart, in the same functional on a k-mesh, and lined up by the potential at its inner atoms. They are the bulk material's, and lack a thin layer's confinement, though a monolayer's are those of the lone sheet. A crystal's have r²SCAN's shift from spin–orbit coupling, which nothing else has, and a glass's lie in the tails of its bands. No energy has vibrations or temperature.", "known_errors": "Against 10 measured levels of dangling bonds at Si and SiC under SiO₂, HSE06 was 0.58 eV off on average (28% of the gap). That failed our check, as it did no better between like cases than predicting no change. On Si its +1/0 levels were on average 0.31 eV too low (28%), and its 0/−1 levels 0.13 eV too high (12%). On SiC those of a C adatom over a second-layer C, which may not be the measured centre, were 2.01 eV too high (62%). On the hollow site, which was tried afterwards, its +1/0 level was 0.43 eV too low (13%), and its 0/−1 level 0.92 eV too high (28%). Against 46 measured levels of main-group defects in bulk crystals, placed in the middle of such stacks' channels, HSE06 gave a value for 43, and was 0.13 eV off on average (7% of the gap). That missed our marks, but beat predicting no change between like cases. Against 24 measured levels of transition metals placed likewise, HSE06 was 0.18 eV off on average (13% of the gap). That passed our check. Against 9 measured levels in insulators, which are less surely assigned, HSE06 gave a value for 7, and was 0.54 eV off on average (8% of the insulator's calculated gap), mostly too low. That missed our marks, but beat predicting no change between like cases. Against 36 measured valence offsets at insulators, HSE06 was 0.73 eV off on average (36% of their size), mostly too low. That missed our marks, but beat predicting no change between like cases. HSE06's isotropic hyperfine couplings were a median of 22% from 9 measured ones. That missed our marks, but beat predicting no change between like cases. A 4×4 k-mesh moved r²SCAN's formation energies of seven defects by up to 0.03 eV (about 1%) in a stack on Si that is 12 Å wide, and a Si vacancy's by 0.18 eV (about 5%) in one of 11 Å. The search for forms had one round unless the method says two, and it can miss a lower one, above all in a glass. After one round, a harder search put some charge over 0.1 eV lower in r²SCAN in 18 of 70 random defects, by 0.55 eV on average (19% of those formation energies) and up to 1.3. After two, a third round did so in 8 of 50 others, by 0.47 eV on average (23% of those formation energies) and up to 1.0. A state with fewer than two unpaired electrons had our DFT code's light search for lower electronic states, and its standard one lowered none of 180 such states. In 139 defects, VASP's r²SCAN levels on the same structures differed by 0.02 eV on average (0.8% of the first layer's HSE06 gap).", "notes": ["In HSE06 these atoms have left their sites in the clean stack, by up to 2.2 Å: in charge +2, Si284. The energies and levels of such a charge include that rearrangement.", "In HSE06's charge −1 the unpaired carrier is diffuse, with 37% of its spin near the defect and at most 16% on any atom, and the level 0/−1 lies near or past a band edge. So that may be a shallow state which this small cell confines, and whose depth it can't give.", "A cell of twice the area moves HSE06's energy of charge +2 by -0.22 eV, so the values aren't converged to better than that.", "In a cell of twice the area, charge −1 and −2 didn't stay at the defect or gave no result, so it may be bound only by the small cell.", "At a level outside the gap of 4H-SiC, one of the two charges would in time give its carrier to those bands. It stays at the defect here, since this thin cell's gap is wider or its own atoms hold it."], "conventions": "Edges, levels and orbitals count from each functional's own valence edge of 4H-SiC, where that layer comes nearest to the defect. A formation energy has the Fermi level there, and exchanges atoms with Si and graphite. A solid element has its r²SCAN structure, a dense k-mesh, and no spin unless it's Cr, Mn, Fe, Co or Ni. Atoms keep their numbers in the clean stack. The near atoms' places count from the defect's centre, with z across the layers. Each is at its periodic image nearest that, so a bond may cross the cell's edge. An IAO charge is an atom's charge in our DFT code's intrinsic atomic orbitals. A distortion includes any shift of whole layers against each other, which so small a cell can exaggerate.", "the_site_in_the_clean_stack_in_HSE06": {"atoms": [{"atom": "C10", "bonds_angstrom": ["O 1.423", "Si 1.915", "Si 1.936", "Si 1.948"], "bond_angles_degrees": [102.9, 103.9, 107.8, 110.3, 111.6, 120.2], "iao_charge": -0.55}]}, "band_edges_eV": {"HSE06": {"4H-SiC": {"valence": 0.0, "conduction": 3.13}, "amorphous SiO₂": {"valence": -2.27, "conduction": 5.2}}, "HISS": {"4H-SiC": {"valence": 0.0, "conduction": 3.67}, "amorphous SiO₂": {"valence": -2.62, "conduction": 5.92}}, "TASK": {"4H-SiC": {"valence": 0.0, "conduction": 2.96}, "amorphous SiO₂": {"valence": -2.09, "conduction": 6.4}}, "r²SCAN": {"4H-SiC": {"valence": 0.0, "conduction": 2.6}, "amorphous SiO₂": {"valence": -1.84, "conduction": 4.52}}, "G₀W₀ from HSE06, in the bulk crystal, on HSE06's scale, with no like correction to the defect's levels": {"known_error": "G₀W₀'s edges aren't shown to be better than the hybrids'. It has no vertex terms or vibrations, its gap of Si is 1.41 eV, or 26% over the 1.12 measured at room temperature, and a start from r²SCAN made seven crystals' gaps 6 to 15% narrower.", "4H-SiC": {"valence": -0.68, "conduction": 3.01}}}, "lowest held charges as the Fermi level rises through the gap of 4H-SiC": {"HSE06": ["+1", "0"], "HISS": ["+2", "+1", "0"], "TASK": ["0"], "r²SCAN": ["0"]}, "charge_transition_levels": [{"charges": "+2/+1", "eV": {"HSE06": -0.18, "HISS": 0.04, "TASK": -0.55, "r²SCAN": -0.71}, "against 4H-SiC": {"under the valence edge": ["HSE06", "TASK", "r²SCAN"], "in the gap": ["HISS"]}, "in_HSE06": {"both_charges_can_be_the_lowest": true, "mass_weighted_distortion_angstrom_root_u": 14.4, "note": "The two charges differ in their bonds, so the distortion and any relaxation energy include that rebonding, which may have a barrier.", "from the edges of 4H-SiC, eV": {"over_valence": -0.18, "under_conduction": 3.31}, "from the edges of amorphous SiO₂, eV": {"over_valence": 2.09, "under_conduction": 5.38}, "at the fixed atoms of charge +2": {"vertical_level_eV": 1.72, "relaxation_energy_eV": 1.9}, "eV in a cell of twice the area": 0.0}}, {"charges": "+1/0", "eV": {"HSE06": 0.12, "HISS": 0.2, "TASK": -0.03, "r²SCAN": -0.04}, "against 4H-SiC": {"in the gap": ["HSE06", "HISS"], "under the valence edge": ["TASK", "r²SCAN"]}, "in_HSE06": {"both_charges_can_be_the_lowest": true, "mass_weighted_distortion_angstrom_root_u": 1.0, "from the edges of 4H-SiC, eV": {"over_valence": 0.12, "under_conduction": 3.01}, "from the edges of amorphous SiO₂, eV": {"over_valence": 2.4, "under_conduction": 5.08}, "at the fixed atoms of charge +1": {"vertical_level_eV": 0.61, "relaxation_energy_eV": 0.49}, "at the fixed atoms of charge 0": {"vertical_level_eV": -0.05}, "eV in a cell of twice the area": 0.13}}, {"charges": "0/−1", "eV": {"HSE06": 3.65, "HISS": 4.17, "TASK": 3.53, "r²SCAN": 3.15}, "against 4H-SiC": {"over the conduction edge": ["HSE06", "HISS", "TASK", "r²SCAN"]}, "in_HSE06": {"both_charges_can_be_the_lowest": true, "from the edges of 4H-SiC, eV": {"over_valence": 3.65, "under_conduction": -0.51}, "from the edges of amorphous SiO₂, eV": {"over_valence": 5.92, "under_conduction": 1.55}, "at the fixed atoms of charge −1": {"vertical_level_eV": 3.19, "relaxation_energy_eV": 0.46}}}, {"charges": "−1/−2", "eV": {"HSE06": 3.98, "HISS": 4.48, "TASK": 3.73, "r²SCAN": 3.48}, "against 4H-SiC": {"over the conduction edge": ["HSE06", "HISS", "TASK", "r²SCAN"]}, "in_HSE06": {"both_charges_can_be_the_lowest": true, "from the edges of 4H-SiC, eV": {"over_valence": 3.98, "under_conduction": -0.85}, "from the edges of amorphous SiO₂, eV": {"over_valence": 6.25, "under_conduction": 1.22}, "at the fixed atoms of charge −2": {"vertical_level_eV": 3.39, "relaxation_energy_eV": 0.59}}}], "U = E(q+1) + E(q−1) − 2E(q), in eV, by q": {"+1": {"HSE06": 0.3, "HISS": 0.17, "TASK": 0.52, "r²SCAN": 0.67}, "0": {"HSE06": 3.52, "HISS": 3.96, "TASK": 3.56, "r²SCAN": 3.19}, "−1": {"HSE06": 0.33, "HISS": 0.31, "TASK": 0.2, "r²SCAN": 0.34}}, "charge_states": [{"charge": "+2", "formation_energy_eV": {"HSE06": 0.24, "HISS": -0.18, "r²SCAN": 0.98}, "in_HSE06": {"net_spin_moment_mu_B": 0, "atoms": [{"atom": "Si284", "bonds_angstrom": {"O233": 1.634, "N14": 1.72, "O271": 1.799, "Si28": 2.24}, "bond_angles_degrees": [92.0, 100.2, 103.0, 107.8, 123.8, 133.1], "iao_charge": 1.3}, {"atom": "N14", "bonds_angstrom": {"Si284": 1.72, "Si25": 1.762, "Si18": 1.85}, "bond_angles_degrees": [115.2, 115.5, 128.0], "iao_charge": -1.08, "iao_charge_in_the_clean_stack": -1.02}, {"atom": "Si28", "bonds_angstrom": {"N15": 1.764, "C43": 1.908, "Si284": 2.24, "Si26": 2.47}, "bond_angles_degrees": [99.5, 103.2, 106.4, 112.7, 114.7, 119.9], "iao_charge": 0.57, "iao_charge_in_the_clean_stack": 1.26}], "new_bonds_angstrom": {"N14–Si284": 1.72, "Si26–Si28": 2.47, "Si28–Si284": 2.24, "O233–Si284": 1.63, "O271–Si284": 1.8}, "broken_bonds_angstrom": {"N14–Si28": 2.87}, "largest_move_of_a_host_atom_angstrom": {"within 5 Å": 0.77, "beyond": 0.27}, "localised_orbitals": [{"eV": 1.48, "spin": "both", "filling": 0.0, "share_on_the_near_atoms": 0.56, "largest_shares": {"Si23": 0.32, "C38": 0.09, "Si28": 0.07, "O233": 0.05}}], "included_correction_for_periodic_images_eV": 0.44, "near_atoms_angstrom": {"O233": [0.5, -0.93, -1.26], "Si28": [1.19, 1.09, 0.93], "Si284": [1.88, -0.23, -0.74], "Si26": [-1.24, 1.53, 0.95], "Si23": [-0.59, -2.03, 1.07], "Si192": [-0.51, -0.57, -2.51], "O242": [-1.13, 0.93, -2.35], "C8": [-2.97, 0.78, 0.29], "N9": [0.74, -2.96, 0.55], "N7": [-2.18, -2.26, 0.53], "N14": [3.03, -1.02, 0.28], "C43": [1.56, 0.61, 2.74], "C38": [-0.52, -1.6, 2.81], "N15": [1.97, 2.6, 0.45], "N12": [-0.99, 3.22, 0.46], "C41": [-1.42, 1.34, 2.83], "O275": [-3.31, 0.57, -1.09], "O271": [2.68, 0.1, -2.32], "Si25": [2.48, -2.53, 0.99], "Si18": [4.6, -0.32, 0.97]}}, "change of HSE06's formation energy in a cell of twice the area, eV": -0.22, "higher_forms_without_the_electronic_search": {"r²SCAN": [{"eV_higher": 0.48, "net_spin_moment_mu_B": 0, "new_bonds_angstrom": {"N14–Si284": 1.8, "Si23–Si284": 2.23, "Si26–Si284": 2.55, "O233–Si284": 1.58}, "broken_bonds_angstrom": {"N14–Si18": 3.19}}, {"eV_higher": 0.93, "net_spin_moment_mu_B": 0, "new_bonds_angstrom": {"N9–Si284": 1.72, "Si22–Si23": 2.38, "Si28–Si284": 2.21, "O233–Si284": 1.6, "O271–Si284": 1.88}, "broken_bonds_angstrom": {"N9–Si22": 3.09}}]}}, {"charge": "+1", "formation_energy_eV": {"HSE06": 0.06, "HISS": -0.14, "r²SCAN": 0.27}, "in_HSE06": {"net_spin_moment_mu_B": 1, "atoms": [{"atom": "Si284", "bonds_angstrom": {"O233": 1.59, "Si23": 2.228, "Si28": 2.277, "Si26": 2.284}, "bond_angles_degrees": [97.2, 103.7, 104.5, 106.7, 111.6, 130.2], "iao_charge": 0.55}], "new_bonds_angstrom": {"Si23–Si284": 2.23, "Si26–Si284": 2.28, "Si28–Si284": 2.28, "O233–Si284": 1.59}, "largest_move_of_a_host_atom_angstrom": {"within 5 Å": 0.49, "beyond": 0.24}, "hirshfeld_spins": {"Si284": 0.18, "C8": 0.15, "Si28": 0.1, "Si26": 0.09}, "hyperfine_couplings_MHz": [{"atom": "Si28", "isotope": "Si-29", "isotropic": -69.1, "principal_values": [-102.6, -53.0, -51.5]}, {"atom": "Si284", "isotope": "Si-29", "isotropic": 3.8, "principal_values": [-64.0, 36.1, 39.2]}, {"atom": "C8", "isotope": "C-13", "isotropic": 21.4, "principal_values": [0.4, 1.4, 62.3]}, {"atom": "Si26", "isotope": "Si-29", "isotropic": 29.8, "principal_values": [-3.9, 44.8, 48.5]}], "localised_orbitals": [{"eV": 0.3, "spin": "down", "filling": 0.0, "share_on_the_near_atoms": 0.75, "largest_shares": {"Si284": 0.18, "C8": 0.14, "Si28": 0.1, "Si26": 0.09}}], "included_correction_for_periodic_images_eV": 0.09, "near_atoms_angstrom": {"Si284": [-0.03, -0.03, 0.0], "O233": [0.22, -0.42, -1.52], "Si28": [1.88, 0.65, 1.03], "Si23": [-0.56, -1.92, 1.06], "Si26": [-1.42, 1.53, 0.91], "Si192": [-0.64, -0.28, -2.87], "N14": [2.95, -0.7, 0.62], "N9": [0.77, -2.99, 0.58], "N15": [2.09, 2.34, 0.49], "C8": [-3.08, 0.75, 0.23], "N7": [-2.21, -2.3, 0.57], "O242": [-1.35, 1.17, -2.77], "N12": [-0.96, 3.16, 0.47], "C41": [-1.36, 1.27, 2.78], "C43": [1.64, 0.54, 2.87], "C38": [-0.5, -1.72, 2.9], "O275": [-3.29, 0.56, -1.14]}}, "change of HSE06's formation energy in a cell of twice the area, eV": -0.04, "higher_forms_without_the_electronic_search": {"r²SCAN": [{"eV_higher": 1.32, "net_spin_moment_mu_B": 1, "new_bonds_angstrom": {"Si23–Si284": 2.26, "Si26–Si284": 2.36, "Si28–O233": 1.61, "Si192–Si284": 2.26, "O233–Si284": 1.6}, "broken_bonds_angstrom": {"Si192–O233": 3.03}}, {"eV_higher": 1.68, "net_spin_moment_mu_B": 1, "new_bonds_angstrom": {"N14–Si284": 1.77, "Si23–Si284": 2.22, "Si26–Si284": 2.39, "O233–Si284": 1.59}, "broken_bonds_angstrom": {"N14–Si18": 3.16}}]}}, {"charge": "0", "formation_energy_eV": {"HSE06": 0.18, "HISS": 0.06, "r²SCAN": 0.23}, "in_HSE06": {"net_spin_moment_mu_B": 0, "atoms": [{"atom": "Si284", "bonds_angstrom": {"O233": 1.61, "Si28": 2.207, "Si23": 2.227, "Si26": 2.244}, "bond_angles_degrees": [100.5, 102.7, 103.3, 104.9, 112.4, 130.0], "iao_charge": 0.45}], "new_bonds_angstrom": {"Si23–Si284": 2.23, "Si26–Si284": 2.24, "Si28–Si284": 2.21, "O233–Si284": 1.61}, "largest_move_of_a_host_atom_angstrom": {"within 5 Å": 0.52, "beyond": 0.26}, "included_correction_for_periodic_images_eV": 0.0, "near_atoms_angstrom": {"Si284": [0.0, 0.0, 0.0], "O233": [0.24, -0.43, -1.53], "Si28": [1.87, 0.61, 1.0], "Si23": [-0.55, -1.89, 1.05], "Si26": [-1.44, 1.48, 0.87], "Si192": [-0.63, -0.28, -2.86], "N14": [2.99, -0.72, 0.62], "N9": [0.77, -2.98, 0.59], "N15": [2.08, 2.34, 0.49], "N7": [-2.21, -2.29, 0.58], "C8": [-3.12, 0.8, 0.27], "O242": [-1.35, 1.17, -2.8], "N12": [-0.97, 3.15, 0.47], "C41": [-1.36, 1.27, 2.78], "C43": [1.66, 0.54, 2.87], "C38": [-0.49, -1.71, 2.9], "O275": [-3.26, 0.55, -1.14]}}, "change of HSE06's formation energy in a cell of twice the area, eV": -0.03}, {"charge": "−1", "formation_energy_eV": {"HSE06": 3.83, "HISS": 4.23, "r²SCAN": 3.37}, "in_HSE06": {"net_spin_moment_mu_B": 1, "atoms": [{"atom": "Si284", "bonds_angstrom": {"O233": 1.62, "Si28": 2.226, "Si23": 2.24, "Si26": 2.255}, "bond_angles_degrees": [101.0, 102.4, 102.8, 105.6, 115.3, 127.0], "iao_charge": 0.41}], "new_bonds_angstrom": {"Si23–Si284": 2.24, "Si26–Si284": 2.26, "Si28–Si284": 2.23, "O233–Si284": 1.62}, "largest_move_of_a_host_atom_angstrom": {"within 5 Å": 0.5, "beyond": 0.26}, "hirshfeld_spins": {"Si28": 0.16, "Si30": 0.06, "Si59": 0.06, "Si18": 0.05}, "hyperfine_couplings_MHz": [{"atom": "Si28", "isotope": "Si-29", "isotropic": -179.9, "principal_values": [-210.7, -166.3, -162.8]}, {"atom": "Si284", "isotope": "Si-29", "isotropic": -50.5, "principal_values": [-52.5, -50.2, -48.7]}, {"atom": "N14", "isotope": "N-14", "isotropic": 41.5, "principal_values": [40.1, 40.4, 43.9]}, {"atom": "N15", "isotope": "N-14", "isotropic": 36.3, "principal_values": [34.6, 34.9, 39.3]}], "localised_orbitals": [{"eV": 0.57, "spin": "up", "filling": 1.0, "share_on_the_near_atoms": 0.71, "largest_shares": {"Si284": 0.18, "Si28": 0.11, "C8": 0.08, "C43": 0.07}}, {"eV": 0.61, "spin": "down", "filling": 1.0, "share_on_the_near_atoms": 0.72, "largest_shares": {"Si284": 0.19, "Si28": 0.11, "C8": 0.08, "C43": 0.07}}, {"eV": 3.44, "spin": "up", "filling": 1.0, "share_on_the_near_atoms": 0.4, "largest_shares": {"Si28": 0.16, "N15": 0.05, "N14": 0.05, "Si59": 0.05}}], "included_correction_for_periodic_images_eV": 0.07, "near_atoms_angstrom": {"Si284": [0.09, 0.03, 0.03], "O233": [0.24, -0.44, -1.52], "Si23": [-0.53, -1.87, 1.04], "Si26": [-1.41, 1.48, 0.87], "Si28": [1.98, 0.65, 1.02], "Si192": [-0.63, -0.29, -2.84], "N9": [0.77, -2.98, 0.59], "N14": [3.01, -0.78, 0.6], "N15": [2.06, 2.4, 0.47], "C8": [-3.1, 0.79, 0.28], "N7": [-2.19, -2.28, 0.57], "O242": [-1.35, 1.17, -2.81], "N12": [-0.98, 3.16, 0.47], "C41": [-1.36, 1.28, 2.78], "C43": [1.64, 0.54, 2.88], "C38": [-0.5, -1.72, 2.9], "O275": [-3.26, 0.55, -1.14]}}, "higher_forms_without_the_electronic_search": {"r²SCAN": [{"eV_higher": 1.21, "net_spin_moment_mu_B": 1, "new_bonds_angstrom": {"Si23–Si284": 2.26, "Si26–Si284": 2.26, "Si28–O233": 1.63, "Si192–Si284": 2.26, "O233–Si284": 1.6}, "broken_bonds_angstrom": {"Si192–O233": 3.01}}]}}, {"charge": "−2", "formation_energy_eV": {"HSE06": 7.81, "HISS": 8.71, "r²SCAN": 6.86}, "in_HSE06": {"net_spin_moment_mu_B": 0, "atoms": [{"atom": "Si284", "bonds_angstrom": {"O233": 1.631, "Si28": 2.252, "Si23": 2.256, "Si26": 2.266}, "bond_angles_degrees": [99.0, 100.0, 105.8, 108.3, 118.1, 122.8], "iao_charge": 0.39}], "new_bonds_angstrom": {"Si23–Si284": 2.26, "Si26–Si284": 2.27, "Si28–Si284": 2.25, "O233–Si284": 1.63}, "largest_move_of_a_host_atom_angstrom": {"within 5 Å": 0.47, "beyond": 0.25}, "localised_orbitals": [{"eV": 1.34, "spin": "both", "filling": 1.0, "share_on_the_near_atoms": 0.77, "largest_shares": {"Si284": 0.22, "Si28": 0.13, "C43": 0.08, "N14": 0.07}}, {"eV": 3.57, "spin": "both", "filling": 1.0, "share_on_the_near_atoms": 0.45, "largest_shares": {"Si28": 0.2, "N15": 0.07, "N14": 0.07, "Si30": 0.06}}], "included_correction_for_periodic_images_eV": 0.28, "near_atoms_angstrom": {"Si284": [0.19, 0.06, 0.07], "O233": [0.24, -0.42, -1.49], "Si23": [-0.52, -1.84, 1.04], "Si26": [-1.38, 1.48, 0.87], "Si28": [2.13, 0.68, 1.05], "Si192": [-0.62, -0.29, -2.81], "N9": [0.76, -2.98, 0.59], "C8": [-3.07, 0.79, 0.28], "N14": [3.02, -0.88, 0.57], "N7": [-2.19, -2.27, 0.57], "N15": [2.02, 2.48, 0.44], "O242": [-1.34, 1.16, -2.84], "C43": [1.59, 0.52, 2.9], "N12": [-0.99, 3.18, 0.48], "C41": [-1.38, 1.28, 2.79], "C38": [-0.51, -1.72, 2.91], "O275": [-3.23, 0.55, -1.14]}}, "higher_forms_without_the_electronic_search": {"r²SCAN": [{"eV_higher": 1.06, "net_spin_moment_mu_B": 0, "new_bonds_angstrom": {"Si23–Si284": 2.26, "Si26–Si284": 2.26, "Si28–O233": 1.65, "Si192–Si284": 2.27, "O233–Si284": 1.59}, "broken_bonds_angstrom": {"Si192–O233": 3.02}}, {"eV_higher": 1.67, "net_spin_moment_mu_B": 0, "new_bonds_angstrom": {"C8–Si284": 2.19, "Si21–Si26": 2.54, "Si23–Si284": 2.21, "Si26–Si284": 2.28, "Si28–Si284": 2.27, "O233–Si284": 1.66}, "broken_bonds_angstrom": {"C8–Si21": 2.96}}, {"eV_higher": 3.11, "net_spin_moment_mu_B": 0, "new_bonds_angstrom": {"N14–Si284": 1.71, "Si18–Si28": 2.42, "Si23–O233": 1.59, "Si26–Si284": 2.4, "Si192–Si284": 2.32, "O233–Si284": 1.62}, "broken_bonds_angstrom": {"N14–Si18": 3.03, "Si192–O233": 2.69}}]}}], "to_add_to_HSE06's_formation_energies_eV": {"with Si from 4H-SiC that is in equilibrium with the element C": 0.55, "with C from 4H-SiC that is in equilibrium with the element Si": -0.55}, "charges_tried_and_not_held": {"r²SCAN": {"+4": "a hole lay in the stack's own filled states, wholly or in part", "+3": "a hole lay in the stack's own filled states, wholly or in part", "−3": "an electron lay in the stack's own empty states, wholly or in part", "−4": "an electron lay in the stack's own empty states, wholly or in part"}}, "agreement_of_the_functionals": {"formation_energies_of_one_sign": "3 of 5"}, "run_times": ["r²SCAN relaxation in our DFT code, 7 runs (283 atoms): 42 to 732 s each on 16 vCPUs (AMD EPYC, Intel Xeon).", "search of the defect's forms with the learned potential PET-MAD, 2 runs (283 atoms): 432 to 608 s each on 16 vCPUs (AMD EPYC).", "r²SCAN single point with a search for lower states in our DFT code (283 atoms): 96 s on 16 vCPUs (AMD EPYC).", "r²SCAN rough single points on the proposed forms in our DFT code, 3 runs (283 atoms): 95 to 140 s each on 16 vCPUs (AMD EPYC 9755).", "r²SCAN relaxation in our DFT code, 28 runs (283 atoms): 11 to 29 s each on one H100.", "relaxations with a learned potential, and not DFT, 9 runs (283 atoms): 8 to 16 s each on one shared H100.", "r²SCAN single point with a search for lower states in our DFT code, 10 runs (283 atoms): 11 to 34 s each on one H100.", "HSE06 relaxation in our DFT code (283 atoms): 272 s on 16 vCPUs (AMD EPYC).", "HSE06 single point with a search for lower states in our DFT code, 11 runs (283 atoms): 30 to 52 s each on one H100.", "HSE06 relaxation in our DFT code, 10 runs (283 to 566 atoms): 15 to 77 s each on one H100.", "HISS single point with a search for lower states in our DFT code, 5 runs (283 atoms): 46 to 53 s each on one H100.", "HISS single point with a search for lower states in our DFT code (283 atoms): 56 s on one H200.", "TASK single point with a search for lower states in our DFT code, 5 runs (283 atoms): 11 to 18 s each on one H100.", "TASK single point with a search for lower states in our DFT code (283 atoms): 86 s on 16 vCPUs (AMD EPYC).", "HSE06 relaxation in our DFT code (566 atoms): 36 s on one H200."]}